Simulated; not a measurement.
{"formula": "TeI", "space_group": "P-1", "property": "band gap", "method": {"name": "HSE06, without phonons or spin–orbit coupling, but for the values that name the coupling", "program": "dft", "known_error": "In our tests on 150 semiconductors to which it gave 1 to 4 eV, HSE06 missed the measured gap by 0.3 eV on average, and was up to about 1 eV too narrow in ionic ones."}, "notes": ["The change that spin–orbit coupling makes to the gap is from HSE06 made self-consistent with it.", "In our tests on 16 gaps under 4 eV, HSE06 with the coupling was 0.2 eV narrower than measured on average, and it can be 1 eV narrower in an ionic crystal.", "Coordinates of k are in the reciprocal axes of the conventional cell.", "The remaining notes are on the crystal's structure and ground state.", "A real form can lie above another if it is made at high pressure or temperature. DFT can also misrank two forms, as r²SCAN puts rutile above anatase, and hcp Co above bcc."], "caution": "The crystal's structure or ground state is in some doubt; see the notes after the results.", "structure": {"cell": {"a": 8.083, "b": 8.213, "c": 9.993, "alpha": 89.74, "beta": 103.31, "gamma": 104.44}, "sites": [["Te", "2i", 0.003, 0.4851, 0.1989], ["Te", "2i", 0.0053, 0.0093, 0.1954], ["Te", "2i", 0.2641, 0.8126, 0.8122], ["Te", "2i", 0.2715, 0.3175, 0.2886], ["I", "2i", 0.2891, 0.8185, 0.5405], ["I", "2i", 0.2896, 0.3198, 0.5682], ["I", "2i", 0.2971, 0.3121, 0.9309], ["I", "2i", 0.3017, 0.8386, 0.1742]], "relaxed_in": "r²SCAN+rVV10", "starting_structure": "a measured one from the Crystallography Open Database"}, "values": {"band_gap_eV": 1.43, "gap_type": "direct", "valence_top_at": "zone-boundary point k = (0.5, 0, −0.5)", "conduction_bottom_at": "zone-boundary point k = (0.5, 0, −0.5)", "least_direct_gap_eV": 1.43, "band_gap_with_spin_orbit_eV": 1.38, "gap_type_with_spin_orbit": "indirect", "least_direct_gap_with_spin_orbit_eV": 1.41}, "measured": ["Measured: band gap 1.1 eV (300 K, thermal activation).", "Measured: optical gap 1.32 eV (α, single crystal, 300 K, allowed transition, optical absorption).", "Measured: optical gap 1.0 eV (α, powder, diffuse reflectance).", "Measured: optical gap 1.32 eV (α, optical)."], "ground_state": {"method": "r²SCAN+rVV10", "program": "dft", "energy_above_hull_meV_per_atom": 8, "band_gap_eV": 0.94, "band_gap_with_spin_orbit_eV": 0.94, "magnetic_order": "none"}, "notes_on_the_results": {"notes": ["The valence bands are as high at the zone-boundary point k = (0, 0, 0.5), to within 0.01 eV.", "The remaining notes are on the crystal's structure and ground state.", "Another structure of this formula, a measured one (COD 1527659) in space group C2/m, lies 8 meV per atom below the crystal."]}, "run_times": {"this_property": ["HSE06 single point with band energies (16 atoms, 18 k-points, bands at 6 k-points): 30 s on 32 vCPUs (AMD EPYC).", "HSE06 single point with band energies (16 atoms, 8 k-points, bands at 2 k-points): 22 s on 16 vCPUs (AMD EPYC).", "HSE06+SOC single point with band energies (16 atoms, 8 k-points, bands at 2 k-points): 2.0 min on 32 vCPUs (AMD EPYC).", "Together these used 86 vCPU-minutes."]}}